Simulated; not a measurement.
{"formula": "BaGaN", "space_group": "C2/m", "property": "orbital make-up of the electronic states", "method": {"name": "r²SCAN, with Löwdin's projections of the states", "program": "our DFT code", "known_error": "In our tests on 61 crystals, our DFT code and VASP agreed within 0.05 eV on a centre and 1 point on a share nine times in ten, but another choice of orbitals often changes a share by 10 to 60% of itself, and typically moves a centre by 0.1 eV, or by 0.3 for an early metal's d and 0.7 for a metal's p."}, "notes": ["Our DFT code projects the states on free atoms' orbitals, made orthogonal by Löwdin's method, and our own script averages over energy, so counts and shares are approximate.", "A shell's centre is the mean energy of the middle 80% of its filled states, over all its element's atoms, and its marks are the means around their 10% and 90% points. Its count includes its share of the bonds, so a formally empty shell has one too.", "What a shell has below the lowest energy that is counted, as in the 2s bands of N, O and F, is left out, so its count can be short.", "Energies are from the Fermi level, and states are counted down to −12 eV, or −17 for Ba 5p and Ga 4s. A shell may have gaps between its marks, so its centre is a mean and needn't be a level. Weight in a distant band can pull a mark far out, and the centre too.", "Densities of states are of both spins, and are converged to about 5%, except beside narrow peaks and in dips. Those at the Fermi level are averaged over about 0.1 eV, so beside a steep edge they take in its tail.", "The rest of the states lies in shells that aren't named, such as most elements' outer s, or in no orbital, as between the atoms. Most metals' empty p shells aren't projected on, so their neighbours' counts and shares take in part of that weight.", "The empty d shell of Ba is projected on for the shares, and not for the counts.", "The d shell of Ba is wide enough to take in part of the neighbours' states, so its weight at the Fermi level can be too high.", "These states are calculated without spin–orbit coupling, which would split Ba 5p."], "caution": "The crystal's structure or ground state is in some doubt; see the notes after the results.", "values": {"filled_shells": {"Ba 5p": {"electrons_per_atom": 6.0, "centre_eV": -13.84, "lower_mark_eV": -14.2, "upper_mark_eV": -12.5}, "Ga 4s": {"electrons_per_atom": 1.2, "centre_eV": -6.31, "lower_mark_eV": -8.3, "upper_mark_eV": -3.0}, "Ga 4p": {"electrons_per_atom": 2.5, "centre_eV": -1.94, "lower_mark_eV": -6.2, "upper_mark_eV": -0.5}, "N 2p": {"electrons_per_atom": 3.6, "centre_eV": -5.79, "lower_mark_eV": -8.2, "upper_mark_eV": -0.9}}, "states_at_the_fermi_level_per_eV_per_atom": 0.24, "mean_states_per_eV_per_atom_in_ranges_from_the_fermi_level": {"−1.5 to 0 eV": 0.53, "−0.3 to 0 eV": 0.24, "0 to 0.3 eV": 0.34, "0 to 1.5 eV": 0.42}, "shares_at_the_fermi_level_percent": {"Ga 4p": 36, "Ba 5d": 30, "N 2p": 29, "Ga 4s": 1, "the rest": 4}, "states_at_the_fermi_level_per_eV_per_atom_of_its_element": {"Ba 5d": 0.22, "Ga 4s": 0.01, "Ga 4p": 0.26, "N 2p": 0.21}}, "structure": {"cell": {"a": 7.66, "b": 4.307, "c": 8.79, "beta": 102.98}, "sites": [["Ba", "4i", 0.0803, 0, 0.3043], ["Ga", "4i", 0.3347, 0, 0.9997], ["N", "4i", 0.4205, 0, 0.4646]], "relaxed_in": "r²SCAN", "starting_structure": "a calculated one from the Alexandria database"}, "ground_state": {"method": "r²SCAN", "program": "our DFT code", "energy_above_hull_meV_per_atom": 53, "magnetic_order": "antiferromagnetic"}, "notes_on_the_results": {"notes": ["Within 1.5 eV of the Fermi level the density of states, per eV and atom and averaged over about 0.1 eV, is highest (0.76) at −0.75 eV. It stays above half of that from −1.73 to −0.38 eV, which reaches beyond those 1.5 eV. Within 1.5 eV of the Fermi level it is lowest (0.23) at −0.10 eV.", "The remaining notes are on the crystal's structure and ground state.", "Learned potentials relaxed some other structures of this formula and put them higher, and DFT didn't calculate them, so one may still be lower.", "Only some starts reach its moments, and DFT often gives such a metal moments that the real one lacks, so this one's may not be real."]}, "run_times": {"this_property": ["Our DFT code, r²SCAN single point with density of states, 2 runs (12 atoms, 160 k-points, 1,080-point k-mesh for the density of states, spin-polarised): 42 to 60 s each on 16 vCPUs (AMD EPYC).", "Of these, the runs added for the analysis of the shells (methods run: r²SCAN) used 16 vCPU-minutes.", "Of these, the runs added for the analysis of the Fermi level (methods run: r²SCAN) used 11 vCPU-minutes.", "A calculation may also rest on runs that weren't added for it."]}}